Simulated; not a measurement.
{"formula": "LiRhGa5", "space_group": "P4/mmm", "property": "plasma frequency and Fermi velocity", "method": {"name": "r²SCAN", "program": "The DFT code and BoltzTraP2 26.3.1", "known_error": "In our tests on 28 metals, its plasma frequencies missed the measured ones by 13% in the median and were mostly too high, most of all in the magnets Fe and FeSn, at 1.7 and 2.6 times the measured."}, "notes": ["BoltzTraP2 interpolated the bands from 432 irreducible k-points. The sums over the Fermi surface are at 300 K, without spin–orbit coupling. The plasma frequency is Drude's, unscreened. All electrons are taken to have one mean free path λ, which isn't calculated. Correlations that make electrons heavier are left out."], "structure": {"cell": {"a": 4.31, "c": 6.076}, "sites": [["Li", "1a", 0, 0, 0], ["Rh", "1b", 0, 0, 0.5], ["Ga", "1c", 0.5, 0.5, 0], ["Ga", "4i", 0, 0.5, 0.2796]], "relaxed_in": "r²SCAN", "starting_structure": "a calculated one from the Alexandria database"}, "values": {"plasma_frequency_eV": 5.66, "rms_fermi_velocity_1e5_m_per_s": 7.55, "resistivity_times_mean_free_path_1e-16_ohm_m2": 12.6, "lowest_plasma_frequency_eV": 5.49, "highest_plasma_frequency_eV": 5.99, "resistivity_times_mean_free_path_along_best_axis_1e-16_ohm_m2": 11.1, "resistivity_times_mean_free_path_along_worst_axis_1e-16_ohm_m2": 13.5}, "ground_state": {"method": "r²SCAN", "program": "dft", "energy_above_hull_meV_per_atom": 31, "magnetic_order": "none"}, "notes_on_the_results": {"notes": ["The plasma frequency is 5.49 eV in the ab plane and 5.99 along c, with a root mean square of 5.66. On their own k-mesh, these sums have 0.35 states per eV and atom at the Fermi level.", "The resistivity times λ is 13.5 × 10⁻¹⁶ Ω m² in the ab plane and 11.1 along c, with a harmonic mean of 12.6."]}, "run_times": {"this_property": ["r²SCAN single point with band energies, 2 runs (7 atoms, 392 k-points): 19 s (bands at 180 k-points) and 24 s (bands at 75 k-points) on 4 vCPUs (Intel Xeon).", "r²SCAN single point with band energies, 3 runs (7 atoms, 392 k-points): from 6 s (bands at 432 k-points) to 11 s (bands at 320 k-points) on 16 vCPUs (Intel Xeon), summing to 26 s.", "BoltzTraP2, band interpolation and Boltzmann transport, 3 runs (7 atoms, 5 bands): from 11 s (75 irreducible k-points) to 13 s (432 irreducible k-points) on 4 vCPUs (Intel Xeon), summing to 35 s.", "Together these used 12 vCPU-minutes."]}}